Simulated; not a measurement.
{"formula": "BaSr2Cr2O8", "space_group": "C2", "property": "refractive index and optical absorption", "method": {"name": "r²SCAN+U by independent particles, moved to HSE06's gap, without excitons, local fields, phonons or spin–orbit coupling", "program": "dft", "known_error": "We have no test on magnets, and in our tests on 54 other crystals with direct gaps over 1.2 eV, it missed the refractive index measured below the gap by 3% on average."}, "notes": ["HSE06 can hold up moments and open a false gap in a compound that is really a metal, as many with one d electron or a mixed valence are.", "The onsets share the error of HSE06's gap. In our tests on 44 magnetic insulators of 3d metals, HSE06 missed the measured gap, mostly an edge of absorption, by 0.7 eV on average, and was usually too wide.", "Coordinates of k are in the reciprocal axes of the conventional cell.", "The remaining notes are on the crystal's structure and ground state.", "r²SCAN+U can choose the wrong magnetic order, or give one to a crystal that really has none.", "With a U, an order of the d orbitals can distort a crystal far more than it really does."], "caution": "Some of these results are doubtful; see the notes after them.", "values": {"refractive_index_at_long_wavelengths": 2.05, "electronic_permittivity": 4.19, "refractive_index_at_589_nm": 2.28, "refractive_index_at_589_nm_by_polarisation": {"at 3° from a": 2.18, "along b": 2.28, "nearly perpendicular to the ab plane": 2.38}, "birefringence_at_long_wavelengths": 0.086, "birefringence_at_589_nm": 0.194, "abbe_number": null, "onset_of_direct_absorption_at_1_per_μm_eV": 2.3, "onset_above_band_gap_eV": 0.03, "onset_of_direct_absorption_at_10_per_μm_eV": 2.43, "direct_absorption_at_589_nm_per_μm": 0, "efficiency_of_an_ideal_solar_cell_0.5_μm_thick_by_direct_absorption_percent": 11.0}, "structure": {"cell": {"a": 9.695, "b": 5.607, "c": 7.567, "beta": 115.17}, "sites": [["Ba", "2a", 0, 0, 0], ["Sr", "4c", 0.2042, 0.0135, 0.6134], ["Cr", "4c", 0.0916, 0.511, 0.7741], ["O", "4c", 0.0181, 0.2647, 0.3136], ["O", "4c", 0.0205, 0.7559, 0.3153], ["O", "4c", 0.1734, 0.5322, 0.0204], ["O", "4c", 0.2258, 0.5072, 0.6852]], "relaxed_in": "r²SCAN+U (U = 1 eV on Cr)", "starting_structure": "a calculated one, made by putting other elements into a structure from the Materials Project or the Crystallography Open Database and relaxing it with the learned potential PET-OMat"}, "ground_state": {"method": "r²SCAN+U", "program": "dft", "energy_above_hull_meV_per_atom": 1, "magnetic_order": "ferromagnetic", "kind_of_order_is_decided_in_this_method": false}, "notes_on_the_results": {"notes": ["Every transition is moved up by 1.74 eV, which makes the least direct gap 2.30 eV, as in HSE06. The band gap in HSE06 is 2.27 eV, and without phonons nothing is absorbed between the two.", "The transition across r²SCAN+U's least direct gap, at a point near k = (0.49, 0.4, 0.3), is weak: its Kane energy 2|p|²/m is 0.01 eV, as a mean over polarisations. No transition at that point up to 3.0 eV higher has a mean Kane energy of 1 eV.", "The polarisations' onsets lie close together: their spread, from where one reaches 1 per μm to where all do, is 0.02 eV.", "Up to 9 eV, the mean ε₂, smoothed, has 5 peaks, of which the lowest in energy and the most prominent are 3.9 at 2.5 eV, 2.1 at 5.1 eV, 2.2 at 6.0 eV and 5.2 at 7.2 eV.", "The mean index doesn't rise from 656 nm to 486, where it is 2.19 and 2.14, so it has no Abbe number.", "Sunlight (AM1.5G) offers 9.5 mA/cm² above the band gap of 2.27 eV, of which a film 500 nm thick on a mirror, with no reflection at its front, absorbs 6.1. With only the radiative loss of a perfect absorber with that gap, a film's efficiency would be 11.0%. That is as uncertain as the absorption near the edge.", "The shift exceeds the gap that it corrects, so the strength of the absorption near the edge is uncertain. Where that absorption is strong, the index is uncertain too, even at long wavelengths. In a magnet one shift for all transitions is crude, and those within an ion's own shell, which colour many such crystals, are missing.", "The remaining notes are on the crystal's structure and ground state.", "The crystal's relaxation began in space group R-3m with 13 atoms in the primitive cell, and didn't keep that symmetry.", "The magnetic order is undecided, since the lowest states are too close to rank with confidence.", "The gap depends on the order: in r²SCAN+U and on the same k-points, another state, with opposed spins and no net moment, has a gap that is 0.12 eV wider.", "In our tests on oxides of tetravalent or pentavalent Cr, so narrow a gap in r²SCAN with a U was typically a quarter of HSE06's. So it may be several times too narrow, though the only one that we could set against measurement was too wide."]}, "run_times": {"this_property": ["HSE06 single point with band energies (13 atoms, 45 k-points, bands at 7 k-points, spin-polarised): 62 s on 16 vCPUs (AMD EPYC).", "r²SCAN+U single point with independent-particle optics, 2 runs (13 atoms, 240 k-points, spin-polarised): 50 s (1 k-point for the optics, 43 empty bands) and 9.9 min (65 empty bands) on 16 vCPUs (AMD EPYC).", "Together these used 3.1 vCPU-hours."]}}